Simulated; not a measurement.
{"step": "AlI4* → AlI3* + I*", "face": "Al₃Sc(111)", "about": "Part of a network of reactions for the thermal atomic layer deposition of Al3Sc on itself. The slab was cut from the crystal at rev-vdW-DF2's lattice (a = 4.094 Å), and is 7.3 Å thick, with its lowest 50% of atoms held and Al and Sc outermost. In rev-vdW-DF2 it had the lowest surface energy of 9 endings of 5 low-index faces that aren't polar, each in its smallest cell, at chemical potentials midway between those of the film's equilibria with its two neighbouring solids. In rev-vdW-DF2's tests of this slab with Cl, CO and an adatom, a finer k-mesh than the energies' moved an energy of adsorption by up to 0.03 eV (2.3%), a wider cell (where the site was the same) by 0.04 eV (2.8%), and more held layers by 0.11 eV (7.6%), where the percentages are of those energies' mean size.", "method": "Plane-wave PAW DFT in our DFT code. rev-vdW-DF2 made the structures and vibrations, from starts that learned potentials proposed, and r²SCAN+rVV10, optB88-vdW and RPBE are single points on those structures. optB88-vdW is close kin to rev-vdW-DF2, so their agreement shows little, and RPBE has no dispersion, so it binds large fragments too weakly. A star marks what is adsorbed. Each fragment is alone in its cell on a clean face, where a film that grows is crowded and rough. Energies are electronic, with no zero-point energy unless they say so. The slab is Al48Sc16, with its lowest 32 atoms held, in a cell of 1.16 nm² by 27.5 Å, with a dipole correction. Its k-mesh is 2×2 shifted for structures and 3×3 shifted for energies, which are extrapolated from a Gaussian smearing of 0.2 eV. Each energy had a search for lower electronic states. rev-vdW-DF2's also tested for a magnet, and the other methods have spin only where it found one. Wavenumbers are with the slab held still, so by the reduced mass the stretch of a bond to one of its atoms is too low, by up to about half where that atom is much the lighter. Reactants and products are each at their lowest found, and apart, from runs that aren't among those timed here. For a metal complex that any cycle doses, a whole silane, H2, O2, O3 and N2O, that is only among the forms in which it lands from the gas. Atoms count as bonded within 1.22 times the sum of their covalent radii plus 0.1 Å, and hollows of different stacking aren't told apart.", "search": "The learned potential PET-MAD began 18 scans and 40 guesses with the bonds half made, and refined the lowest, which it also tried at 24 other places. Another learned potential climbed from 32 copies of the lowest tops. DFT tried 3 of the lowest paths, and a lower one may exist. Moves between sites and conformers are taken to be faster than the step. One calculator jumped between all these structures, which is the likely cause of any warning on its trajectory's energy.", "known_errors": ["Against 15 barriers of small molecules on Ru, Rh, Ir and NiAl, derived from measurements (three are those of functionals that match molecular beams, one of them RPBE), the mean absolute error was 0.41 eV (46% of the mean size) in rev-vdW-DF2, 0.50 (55%) in r²SCAN+rVV10, 0.35 (39%) in optB88-vdW and 0.16 (18%) in RPBE. On average rev-vdW-DF2 put the 7 from the gas 0.56 eV (77%) too low, the 5 splittings on the surface 0.29 eV (31%) too low and the 3 recombinations 0.28 eV (22%) too high. In rev-vdW-DF2, 29 differences between them of over 0.2 eV (0.87 on average) were 58% off, and 86% had the right sign. So rev-vdW-DF2 missed our pass mark (0.2 eV and 25%, with differences under 50% off and 85% right in sign). RPBE met it. Trends between faces are barely tested. No measured case had a halogen, a precursor or a large ligand, or was on Mo or a silicide.", "In all 26 whole reactions that were checked against tabulated enthalpies (of metal halides, carbonyls and RuO₄), all four methods put the way from the gaseous precursor to the film too far uphill, by a mean 1.6 to 1.9 eV a molecule (47% to 57% of the mean size). Their spread doesn't show this error, and how it's shared among the steps is unknown.", "A random 162 steps were searched again on PET-MAD alone, about three times as hard and from another seed. In rev-vdW-DF2 its top was over 0.1 eV lower (about 14% of a typical barrier) in 24, and that much higher in 11. Only 10 of the lower ones were converged saddles that lead to the products, and those were at most 0.5 eV lower.", "As a test of the program alone, VASP made r²SCAN+rVV10 single points on the same structures for 1099 steps of smaller fragments without spin. Its barriers differed from our DFT code's by a mean 0.004 eV (0.6% of their mean size), and by at most 0.03."], "outcome": "The top is a saddle that was converged on DFT's forces, with a negative curvature along its mode. DFT relaxations from its two sides gave the structures before and after it. Those could stop at 0.05 eV/Å, so either may be a shelf and no true minimum.", "top_above_the_reactants_eV": {"rev-vdW-DF2": 0.17, "r²SCAN+rVV10": 0.22, "optB88-vdW": 0.25, "RPBE": 0.29, "range": "0.12 eV, 52% of their mean size (0.08 eV without RPBE)"}, "reaction_energy_eV": {"rev-vdW-DF2": -1.05, "r²SCAN+rVV10": -1.05, "optB88-vdW": -0.96, "RPBE": -0.82, "range": "0.23 eV, 24% of their mean size (0.09 eV without RPBE)", "signs": "agree"}, "rates": {"about": "By transition-state theory, at kT/h over the highest in free energy of the top and the two sides, with no tunnelling, diffusion or count of equivalent paths. Where two fragments meet, a constant is per site, and is to be multiplied by both coverages. The adsorbate's atoms vibrate harmonically on a rigid slab, with imaginary modes and those under 50 cm⁻¹ raised to that, which understates the entropy of what is loosely bound.", "°C": [200, 300, 400], "forward": {"rev-vdW-DF2_zero_point_change_to_the_top_eV": -0.01, "rev-vdW-DF2_prefactor_over_the_top_at_300_°C_per_s": "2.2e+12", "log10_rate_constant_per_s": {"rev-vdW-DF2": [10.6, 11.0, 11.2], "r²SCAN+rVV10": [10.1, 10.5, 10.8], "optB88-vdW": [9.8, 10.2, 10.6], "RPBE": [9.4, 9.9, 10.3], "range": [1.2, 1.1, 0.9], "range_without_RPBE": [0.8, 0.8, 0.6]}}, "backward": {"rev-vdW-DF2_zero_point_change_to_the_top_eV": 0.0, "rev-vdW-DF2_prefactor_over_the_top_at_300_°C_per_s": "8.7e+11", "log10_rate_constant_per_s": {"rev-vdW-DF2": [-1.0, 1.3, 2.8], "r²SCAN+rVV10": [-1.6, 0.7, 2.4], "optB88-vdW": [-0.9, 1.3, 2.9], "RPBE": [0.2, 2.2, 3.7], "range": [1.8, 1.5, 1.3], "range_without_RPBE": [0.7, 0.6, 0.5]}}}, "in_rev-vdW-DF2": {"apart": {"AlI4*": "I to 1 Sc (×3)", "AlI3*": "Al to 2 Al and 1 Sc; I to 1 Sc (×3)", "I*": "I to 2 Al and 1 Sc"}, "along_the_path": {"before": {"eV_against_the_top_on_the_structures_mesh": -0.14, "parting_Al1–I4_Å": 2.65, "bonded": "I to 1 Sc (×3)"}, "top": {"eV_against_the_top_on_the_structures_mesh": 0.0, "parting_Al1–I4_Å": 2.77, "bonded": "I to 1 Al and 1 Sc (×2); I to 1 Sc"}, "after": {"eV_against_the_top_on_the_structures_mesh": -0.88, "parting_Al1–I4_Å": 4.03, "bonded": "Al to 2 Al and 1 Sc; I to 1 Al and 1 Sc (×2); I to 1 Sc"}}, "at_the_top": {"bonds_to_the_slab_Å": {"I2–Sc(s)": [3.04], "I2–Al(s)": [3.08], "I3–Sc(s)": [3.01], "I4–Sc(s)": [3.03], "I4–Al(s)": [3.09]}, "own_bonds_Å": {"Al1–I2": 2.77, "Al1–I3": 2.61, "Al1–I4": 2.77, "Al1–I5": 2.55}, "bader_charge_e": -0.9, "bader_charges_e": {"Al1": 1.8, "I2": -0.67, "I3": -0.69, "I4": -0.67, "I5": -0.67}, "work_function_eV": {"clean": 4.43, "with_it": 4.89}, "d_band_centre_of_the_bonded_atoms_when_clean_eV": 1.95, "largest_move_of_a_slab_atom_Å": 0.16, "wavenumbers_cm-1": "49i 16 19 26 34 34 41 60 79 85 87 94 221 262 294", "structure_Å": "Al1 0.00 0.00 3.02; I2 -0.23 -2.71 2.53; I3 -2.26 1.30 2.92; I4 2.24 1.55 2.54; I5 0.43 -0.25 5.52; Sc(s) 0.78 -3.78 -0.12; Al(s) -0.62 -1.21 -0.13; Sc(s) -2.11 1.22 -0.08; Sc(s) 3.66 1.21 -0.12; Al(s) 0.73 1.14 -0.13"}}, "notes": ["Past the top further bonds part, to give AlI2* + 2 I*, so the path doesn't end at the equation's products, and any backward rate follows only from detailed balance."], "run_times": ["a search for a fragment's poses with the learned potential PET-MAD (69 atoms): 589 s on 16 vCPUs (AMD EPYC).", "a search for a step's saddles with the learned potential PET-MAD (69 atoms): 1,532 s on 16 vCPUs (AMD EPYC).", "rev-vdW-DF2 search for a saddle and its ends in our DFT code, with the learned potential PET-MAD choosing the steps, 2 runs (69 atoms): 389 to 758 s each on 16 vCPUs (AMD EPYC).", "rev-vdW-DF2 relaxation of a slab in our DFT code (64 atoms): 17 s on 16 vCPUs (AMD EPYC).", "rev-vdW-DF2 single point on a slab in our DFT code, with a search for lower electronic states, 3 runs (64 to 69 atoms): 16 to 247 s each on 16 vCPUs (AMD EPYC).", "r²SCAN+rVV10 single point on a slab in our DFT code, with a search for lower electronic states, 2 runs (64 to 69 atoms): 87 to 130 s each on 16 vCPUs (AMD EPYC).", "optB88-vdW single point on a slab in our DFT code, with a search for lower electronic states, 2 runs (64 to 69 atoms): 23 to 47 s each on 16 vCPUs (AMD EPYC).", "RPBE single point on a slab in our DFT code, with a search for lower electronic states, 2 runs (64 to 69 atoms): 19 to 60 s each on 16 vCPUs (AMD EPYC, Intel Xeon).", "searches for saddles and their ends with a learned potential, and not DFT (69 atoms): 5 s on one shared H100.", "rev-vdW-DF2 force constants of an adsorbate by finite differences in our DFT code (69 atoms): 440 s on 16 vCPUs (AMD EPYC)."]}